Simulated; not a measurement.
{"formula": "YFe5B2", "space_group": "Immm", "property": "optical response and colour of a metal", "method": {"name": "r²SCAN", "program": "dft", "known_error": "In our tests on 21 metals, its reflectance near 633 nm missed the measured one by 4 percentage points in the median, but by 19 to 28 in copper, TiN and AuAl₂, and in an earlier test by 38 in VN."}, "notes": ["The spectrum is that of independent particles, without local fields or spin–orbit coupling. The free electrons' damping isn't calculated, but taken as 0.1 eV. The transitions between bands are smeared by 0.1 eV, and their lifetimes, which would smooth peaks and dips, are left out.", "A reflectance is a flat surface's at normal incidence, and the colour is that of its mirror reflection in daylight. They and ε are means over polarisations. The film is free-standing and has that mean ε, and the sunlight is AM1.5G. The sphere is far smaller than the wavelength, and a value for a range is a mean over photon energy.", "These are the figures of the magnetic order that is given, and can change much with that order. The plasma energy and colour can be far off if the moments are false.", "The lowest plasmon is taken as the first energy at which ε₁ rises through zero with an ε₂ under 2, or under 5 if that zero is sharp. The strongest peak of energy loss can lie far higher. Over 8 eV ε₁ often grazes zero, so the plasmon can be many eV wide, and another zero could have counted. Its energy hasn't been tested against measurement.", "The remaining notes are on the crystal's structure and ground state.", "r²SCAN puts the magnetic metals Cr, Fe and Co too low in energy beside many of their compounds, so one that has been made can seem unstable, most of all where that element is among its competing phases.", "r²SCAN can give a metal moments that are too large, or that the real one lacks, and can choose the wrong order."], "structure": {"cell": {"a": 3.275, "b": 6.608, "c": 8.703}, "sites": [["Y", "2a", 0, 0, 0], ["Fe", "2d", 0.5, 0, 0.5], ["Fe", "8l", 0, 0.1843, 0.3385], ["B", "4j", 0.5, 0, 0.2504]], "relaxed_in": "r²SCAN", "starting_structure": "a calculated one from the Alexandria database"}, "values": {"unscreened_plasma_energy_of_free_electrons_eV": 4.1, "least_unscreened_plasma_energy_over_polarisations_eV": 3.71, "polarisation_of_plasmon_and_onset": "along b", "lowest_plasmon_eV": 18.12, "interband_onset_eV": null, "reflectance_percent": {"450 nm": 56, "550 nm": 55, "633 nm": 57, "650 nm": 57}, "permittivity_at_633_nm": {"ε1": -0.59, "ε2": 23}, "interband_ε2": {"0.5 eV": 52, "0.75 eV": 41, "1 eV": 36, "1.25 eV": 32, "1.5 eV": 27, "2 eV": 22, "3 eV": 15, "5 eV": 7.2}, "plasmonic_quality_−ε1/ε2_at_633_nm": 0.03, "colour_CIELAB": {"L*": 79, "a*": 1, "b*": 0, "C*": 1}, "sunlight_absorbed_by_an_opaque_piece_percent": 41, "daylight_through_a_10_nm_film_percent": 21, "width_of_hyperbolic_range_eV": 0.0, "absorption_of_a_small_sphere_in_water_um2_per_um3": {"400 to 700 nm": 14, "700 to 1350 nm": 4.7}, "mean_interband_ε2_from_800_to_2500_nm": 37}, "ground_state": {"method": "r²SCAN", "program": "dft", "energy_above_hull_meV_per_atom": 27, "magnetic_order": "ferromagnetic"}, "notes_on_the_results": {"notes": ["The free electrons' plasma energy is 4.10 eV (4.2 along a, 4.3 along b and 3.7 along c). The plasmon is given for light polarised along b, where the crystal conducts best. That polarisation's ε₁ first rises through zero at 1.01 eV, but with an ε₂ of 41 that is too damped to count as a plasmon. The lowest zero that is sharp, or has little loss, is the plasmon at 18.12 eV.", "For light polarised along b, the ε₂ of the transitions between bands is already over 1 at 0.3 eV, the lowest energy that is looked at, so no onset is given. A clear window, in which it stays under 1 just above the plasmon, is looked for only where the plasmon lies under 5 eV.", "At 633 nm, by axis, ε is 1.7 + 23i along a, −5.5 + 23i along b and 2.0 + 23i along c. Depending on the polarisation, it reflects 55% along a, 61% along b and 54% along c, a contrast of 7 points.", "The absorption of a small sphere of it in water has no strong, clear peak between 0.5 and 5 eV, but rises to 67 μm² per μm³ by 5 eV. The sphere's plasmon needs ε₁ near −3.5 and a small ε₂.", "From 1.24 eV to 2.48 eV, ε₁ is negative for one polarisation and positive for another, and that is the widest of several such stretches. But to count as hyperbolic it has to be larger in size than ε₂ in both, and no such range is 0.05 eV wide. Within that stretch it comes nearest at 1.69 eV, where ε is 0.63 + 26i along a, −4.5 + 29i along b and 3.8 + 25i along c."]}, "run_times": {"this_property": ["r²SCAN single point with independent-particle optics (8 atoms, 1,152 k-points, 116 bands, k·p interpolation between the k-points, spin-polarised): 5.7 min on 4 vCPUs (Intel Xeon 6975P-C)."]}}